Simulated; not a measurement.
{"material": "amorphous SiO₂/largely crystalline HfO₂ with an oxide layer of 75% Gd and 25% Th", "family": "dipole layers between amorphous silica and largely crystalline hafnia", "design": {"dopant": "Gd", "codopant": "Th", "share": 25}, "added_cations_1e14_per_cm2": {"Gd": 5.44, "Th": 1.81}, "method": "Learned potentials made this structure. NEP89 quenched the two films, and PET-MAD relaxed them, and then, with every mass set to 25 u, melted the middle of the stack at 5000 K, held it at 3200 K for 4.5 ps, cooled it to 1400 K in 9 ps and then to 100 K, and relaxed it. r²SCAN in VASP at 420 eV (PAW, Γ point, dipole correction) then relaxed it for up to 12 steps, towards 0.12 eV/Å. Atoms tagged 0 stayed where the potentials put them, and those tagged 2 moved as one body. A threshold shift is the vacuum step of a blank, which is the same stack with a layer of HfO₂, less this stack's. The learned potential is poor for open 4f shells, so it melted Y in place of Gd, and only the DFT relaxation tells the two apart. There Gd is trivalent, with its 4f electrons held in the core, so their levels are left out of the gap. Our DFT code has no PAW file of Eu, Gd or Yb with 4f in the core, so VASP calculated these cells. The undoped ones are our DFT code's.", "check_against_measurements": "This method missed its check: for six elements, differences between mean shifts were 0.32 V off, where 0.25 was allowed and predicting no change gives 0.44. That supports a large change's direction, and not its size. The other quantities are unchecked. Measured with Gd alone, in other stacks: about −0.35 V from a cap of unknown dose, though +0.11 V without the gate's silicon overlayer (Caraveo-Frescas et al., Applied Physics Letters, 2012). No measured shift was compared for Th.", "limits": "There is no silicon channel, gate metal or fixed charge, and the layer was put at the interface by hand. The potentials have no explicit long-range electrostatics. PET-MAD's energies favour large dipoles more than r²SCAN's do, so it probably exaggerates differences between layers. The slab's free faces can set its gap. The melt's height is fixed by an assumed volume for each oxide, which the added thickness mostly repeats.", "note": "This is one small glass. Its step scatters from glass to glass by 0.6 to 1.2 V, depending on the layer, so only the mean of many is a prediction. A state's shares are of its weight inside VASP's PAW spheres, and another division would give other shares.", "zero_of_the_shifts": "The blank only adds HfO₂ to HfO₂, which should shift nothing, yet its vacuum step lies 0.26 ± 0.05 V from that of the stack with no layer, for an unknown cause. So the zero of these shifts is unsure by about that much, and those from the blank were mostly more negative than the measured ones.", "threshold_shift_of_all_cells_V": {"mean": -0.355, "standard_error": 0.073, "cells": 128, "mean_from_the_stack_with_no_layer": -0.09}, "r2SCAN": {"vacuum_step_hafnia_less_silica_eV": -1.171, "slab_gap_eV": 3.988, "highest_filled_state_shares": {"O": 0.89, "Si": 0.0, "Hf": 0.06, "Gd": 0.03, "Th": 0.01}, "lowest_empty_state_shares": {"O": 0.14, "Si": 0.0, "Hf": 0.85, "Gd": 0.01, "Th": 0.0}, "threshold_shift_V": -0.525, "largest_force_left_eV_per_angstrom": 0.119, "dopants": {"Gd": {"effective_coordination_number": 5.22, "oxygen_bond_angstrom": 2.296, "share_of_its_oxygens_on_Si": 0.41, "share_of_its_oxygens_on_Hf": 0.69}, "Th": {"effective_coordination_number": 6.44, "oxygen_bond_angstrom": 2.376, "share_of_its_oxygens_on_Si": 0.6, "share_of_its_oxygens_on_Hf": 0.53}}, "Si_O_Si_bridges": 39, "oxygens_on_one_Si": 18, "O_O_bonds": 0}, "structure_from_the_learned_potentials": {"cell_angstrom": [10.5, 10.5, 29.0], "elements": "O O O O O Si Si O O O O O O O Si O O Si O O O Si Si Si Si O O Si O O O Si O Si O O O O O O O Si O O O Si O Si O O Si Si O O Si O Si O O Si Si O O O Si O Si O O Si O Si O O O O Hf Hf O Hf Hf O O O O O O O O Hf O O Hf Hf O Hf O Hf Hf O O O Hf O Hf Hf O Hf O Hf O O O O Hf O Hf Hf O Hf O Hf O Hf O O O O O O O O O O O O O O O Hf Hf Hf O O O Gd O O Gd O O O Gd Th Th Gd O O Gd Gd O O O O O", "tags": "000100001100000111100001011101001111100100100110101111101101001110011110211212212211111222212122211111211222112122121222111211122212112221212112111111111111111111111", "positions_angstrom": [[8.595, 2.858, 5.048], [7.49, 2.323, 7.359], [4.572, 2.184, 7.643], [4.909, 6.389, 11.772], [8.938, 7.068, 8.3], [7.246, 3.088, 5.95], [4.482, 1.883, 6.054], [7.182, 4.684, 6.232], [6.136, 3.607, 12.625], [4.643, 0.118, 9.433], [0.291, 10.341, 7.713], [3.583, 8.041, 5.597], [9.866, 8.601, 6.007], [5.073, 6.066, 6.161], [10.054, 2.414, 5.651], [1.822, 4.084, 12.082], [2.354, 6.692, 11.449], [4.491, 1.766, 9.234], [4.988, 3.916, 17.815], [5.875, 2.416, 5.37], [7.478, 7.368, 6.198], [3.532, 6.531, 6.201], [8.811, 2.454, 8.281], [5.654, 7.154, 12.969], [6.568, 6.095, 6.735], [8.53, 4.145, 8.853], [3.124, 2.186, 9.941], [5.195, 3.246, 16.294], [2.935, 6.519, 7.721], [3.624, 5.295, 9.695], [10.207, 0.818, 5.313], [3.209, 9.513, 6.184], [5.534, 4.315, 15.141], [0.902, 9.806, 11.03], [2.251, 9.665, 10.2], [2.254, 0.859, 16.955], [9.018, 1.18, 9.236], [2.65, 5.409, 5.387], [6.499, 6.269, 8.356], [5.715, 2.436, 10.139], [4.184, 0.282, 5.809], [2.167, 3.931, 5.928], [1.076, 5.343, 9.694], [8.343, 9.506, 7.826], [10.048, 2.59, 7.261], [8.039, 5.787, 9.037], [4.825, 1.348, 12.4], [9.527, 10.202, 8.723], [8.063, 6.207, 10.582], [0.786, 3.398, 5.225], [3.78, 6.606, 10.661], [3.173, 0.896, 15.636], [10.079, 9.455, 10.079], [4.16, 8.0, 9.901], [1.289, 5.433, 11.366], [2.064, 4.099, 7.562], [3.584, 9.393, 9.321], [3.967, 2.344, 15.722], [1.741, 9.798, 5.589], [6.649, 4.443, 13.946], [8.673, 8.107, 7.031], [3.147, 9.31, 7.787], [10.471, 5.82, 12.244], [4.669, 7.921, 14.035], [8.291, 0.849, 13.063], [3.262, 2.797, 5.523], [2.335, 5.307, 8.633], [8.111, 4.029, 14.458], [7.47, 1.491, 11.832], [6.032, 2.264, 11.724], [0.733, 8.875, 12.368], [0.245, 10.005, 6.123], [3.854, 2.788, 23.885], [5.147, 2.772, 20.28], [0.001, 3.054, 15.921], [1.412, 2.787, 23.945], [9.349, 1.139, 19.75], [2.562, 4.537, 23.52], [9.062, 8.036, 21.931], [0.401, 10.445, 13.739], [10.473, 6.286, 22.421], [9.103, 9.792, 23.881], [6.37, 7.52, 16.43], [6.626, 6.017, 13.559], [1.965, 7.567, 19.034], [4.992, 9.785, 20.336], [2.524, 10.024, 19.487], [9.102, 2.791, 23.884], [6.661, 2.789, 23.938], [2.561, 1.036, 23.519], [6.342, 1.039, 22.12], [4.654, 6.276, 20.036], [7.808, 4.538, 23.512], [3.815, 4.321, 19.657], [1.412, 9.785, 23.944], [10.475, 2.788, 22.415], [9.064, 1.045, 21.927], [1.283, 9.694, 17.907], [3.827, 1.023, 19.826], [7.289, 8.356, 19.44], [7.139, 4.509, 19.341], [2.246, 0.855, 14.237], [2.561, 8.035, 23.521], [7.374, 0.854, 19.537], [4.294, 7.975, 16.108], [5.223, 6.289, 22.411], [6.338, 4.539, 22.121], [7.808, 8.038, 23.513], [0.115, 4.843, 18.116], [6.606, 2.652, 18.712], [3.814, 1.039, 21.933], [0.245, 6.389, 15.929], [6.662, 6.289, 23.937], [3.855, 9.791, 23.891], [9.251, 7.954, 19.668], [3.813, 8.043, 21.934], [3.641, 8.18, 19.835], [7.811, 1.039, 23.511], [1.09, 1.038, 22.129], [10.477, 9.786, 22.414], [10.118, 6.29, 20.365], [9.215, 4.686, 19.456], [0.919, 0.78, 11.725], [5.224, 2.788, 22.412], [2.639, 2.608, 19.597], [2.526, 4.824, 18.325], [10.267, 2.874, 20.248], [1.088, 4.539, 22.134], [1.414, 6.286, 23.952], [3.857, 6.289, 23.888], [10.124, 9.787, 20.244], [6.662, 9.789, 23.939], [4.761, 8.423, 18.155], [8.978, 7.106, 14.172], [9.059, 4.545, 21.928], [3.81, 4.543, 21.931], [9.103, 6.288, 23.892], [8.525, 6.461, 18.299], [1.09, 8.033, 22.132], [6.38, 9.863, 18.455], [5.223, 9.79, 22.415], [1.618, 6.422, 17.368], [7.734, 10.06, 17.027], [6.339, 8.04, 22.122], [4.293, 10.197, 15.473], [8.828, 7.995, 16.207], [10.46, 0.871, 18.055], [7.24, 0.669, 14.295], [6.382, 6.467, 18.373], [9.602, 1.588, 13.722], [6.575, 8.42, 12.5], [5.107, 1.018, 18.299], [5.49, 10.092, 13.612], [8.926, 7.603, 12.113], [8.851, 1.562, 16.129], [10.089, 4.976, 14.491], [6.593, 2.451, 16.626], [8.974, 9.936, 12.698], [1.111, 2.954, 17.908], [2.628, 2.145, 11.969], [8.646, 2.686, 18.319], [2.293, 8.577, 16.609], [3.41, 6.291, 16.395], [10.118, 9.945, 15.455], [10.202, 8.43, 17.918]]}, "structure_after_r2SCAN": {"cell_angstrom": [10.5, 10.5, 29.0], "elements": "O O O O O Si Si O O O O O O O Si O O Si O O O Si Si Si Si O O Si O O O Si O Si O O O O O O O Si O O O Si O Si O O Si Si O O Si O Si O O Si Si O O O Si O Si O O Si O Si O O O O Hf Hf O Hf Hf O O O O O O O O Hf O O Hf Hf O Hf O Hf Hf O O O Hf O Hf Hf O Hf O Hf O O O O Hf O Hf Hf O Hf O Hf O Hf O O O O O O O O O O O O O O O Hf Hf Hf O O O Gd O O Gd O O O Gd Th Th Gd O O Gd Gd O O O O O", "tags": "000100001100000111100001011101001111100100100110101111101101001110011110211212212211111222212122211111211222112122121222111211122212112221212112111111111111111111111", "positions_angstrom": [[8.595, 2.858, 5.048], [7.49, 2.323, 7.359], [4.572, 2.184, 7.643], [4.911, 6.402, 11.707], [8.938, 7.068, 8.3], [7.246, 3.088, 5.95], [4.482, 1.883, 6.054], [7.182, 4.684, 6.232], [6.181, 3.768, 12.431], [4.646, 0.152, 9.439], [0.291, 10.341, 7.713], [3.583, 8.041, 5.597], [9.866, 8.601, 6.007], [5.073, 6.066, 6.161], [10.054, 2.414, 5.651], [1.728, 4.239, 12.108], [2.363, 6.786, 11.352], [4.455, 1.793, 9.213], [4.844, 4.09, 17.565], [5.875, 2.416, 5.37], [7.478, 7.368, 6.198], [3.532, 6.531, 6.201], [8.811, 2.454, 8.281], [5.62, 7.255, 12.863], [6.568, 6.095, 6.735], [8.539, 4.134, 8.845], [3.072, 2.211, 9.886], [5.074, 3.41, 16.06], [2.935, 6.519, 7.721], [3.622, 5.28, 9.685], [10.207, 0.818, 5.313], [3.209, 9.513, 6.184], [5.409, 4.453, 14.885], [0.927, 9.825, 10.991], [2.291, 9.637, 10.205], [2.17, 1.023, 16.774], [9.027, 1.177, 9.234], [2.65, 5.409, 5.387], [6.499, 6.269, 8.356], [5.68, 2.538, 10.023], [4.184, 0.282, 5.809], [2.167, 3.931, 5.928], [1.059, 5.397, 9.651], [8.343, 9.506, 7.826], [10.048, 2.59, 7.261], [8.032, 5.768, 9.025], [4.807, 1.524, 12.299], [9.527, 10.202, 8.723], [8.007, 6.179, 10.563], [0.786, 3.398, 5.225], [3.799, 6.632, 10.592], [3.097, 1.038, 15.465], [10.106, 9.425, 10.046], [4.226, 8.011, 9.834], [1.258, 5.566, 11.31], [2.064, 4.099, 7.562], [3.614, 9.408, 9.307], [3.86, 2.495, 15.486], [1.741, 9.798, 5.589], [6.616, 4.573, 13.787], [8.673, 8.107, 7.031], [3.147, 9.31, 7.787], [10.422, 6.012, 12.098], [4.57, 8.03, 13.851], [8.289, 0.975, 12.878], [3.262, 2.797, 5.523], [2.335, 5.307, 8.633], [8.046, 4.118, 14.351], [7.443, 1.59, 11.655], [6.02, 2.4, 11.594], [0.742, 8.947, 12.355], [0.245, 10.005, 6.123], [3.666, 2.991, 23.597], [5.017, 2.952, 20.012], [-0.046, 3.21, 15.7], [1.225, 2.99, 23.658], [9.189, 1.328, 19.494], [2.374, 4.739, 23.232], [8.874, 8.239, 21.644], [0.352, 10.543, 13.621], [10.286, 6.489, 22.134], [8.915, 9.994, 23.594], [6.245, 7.75, 16.155], [6.631, 6.16, 13.469], [1.837, 7.753, 18.798], [4.845, 9.989, 20.061], [2.391, 10.203, 19.204], [8.914, 2.994, 23.596], [6.473, 2.991, 23.651], [2.373, 1.239, 23.231], [6.154, 1.242, 21.833], [4.511, 6.476, 19.8], [7.62, 4.741, 23.225], [3.693, 4.505, 19.416], [1.225, 9.988, 23.656], [10.288, 2.991, 22.128], [8.877, 1.248, 21.64], [1.127, 9.87, 17.639], [3.676, 1.202, 19.545], [7.146, 8.552, 19.153], [6.998, 4.671, 19.081], [2.183, 0.954, 14.072], [2.373, 8.238, 23.234], [7.222, 1.043, 19.278], [4.142, 8.153, 15.886], [5.036, 6.492, 22.124], [6.15, 4.742, 21.834], [7.621, 8.24, 23.226], [-0.028, 5.038, 17.883], [6.464, 2.826, 18.463], [3.626, 1.242, 21.646], [0.187, 6.549, 15.715], [6.474, 6.492, 23.649], [3.667, 9.994, 23.603], [9.09, 8.147, 19.424], [3.625, 8.245, 21.647], [3.503, 8.378, 19.564], [7.623, 1.242, 23.223], [0.902, 1.24, 21.842], [10.289, 9.989, 22.127], [9.96, 6.485, 20.098], [9.056, 4.887, 19.19], [0.898, 0.829, 11.599], [5.036, 2.991, 22.125], [2.534, 2.81, 19.405], [2.395, 5.003, 18.115], [10.112, 3.063, 19.98], [0.9, 4.742, 21.846], [1.227, 6.489, 23.664], [3.669, 6.492, 23.6], [9.942, 9.98, 19.994], [6.474, 9.992, 23.652], [4.634, 8.616, 17.9], [8.923, 7.266, 13.998], [8.871, 4.747, 21.641], [3.623, 4.745, 21.644], [8.915, 6.49, 23.605], [8.38, 6.637, 18.065], [0.902, 8.236, 21.845], [6.236, 10.059, 18.199], [5.035, 9.992, 22.128], [1.505, 6.589, 17.166], [7.607, 10.288, 16.812], [6.152, 8.242, 21.835], [4.215, 10.339, 15.313], [8.68, 8.169, 15.999], [10.322, 1.043, 17.834], [7.233, 0.812, 14.112], [6.21, 6.644, 18.088], [9.593, 1.718, 13.53], [6.528, 8.518, 12.358], [4.966, 1.204, 18.031], [5.457, 10.225, 13.459], [8.849, 7.722, 11.95], [8.754, 1.763, 15.913], [10.075, 5.082, 14.298], [6.47, 2.621, 16.393], [8.96, 10.05, 12.552], [0.994, 3.131, 17.729], [2.559, 2.282, 11.934], [8.506, 2.865, 18.072], [2.165, 8.752, 16.368], [3.318, 6.466, 16.238], [10.079, 10.141, 15.354], [10.081, 8.584, 17.713]]}, "run_times": ["melt and quench of 2 cells with the learned potential PET-MAD, 64 runs (165 atoms): 2,091 to 6,829 s each on 4 vCPUs (AMD EPYC, Intel Xeon).", "r²SCAN relaxation in VASP, 128 runs (165 atoms): 1,042 to 4,880 s each on 16 vCPUs (AMD EPYC, Intel Xeon).", "HSE06 single point in VASP, 4 runs (165 atoms): 1,781 to 2,546 s each on 16 vCPUs (AMD EPYC)."]}